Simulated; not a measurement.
{"formula": "Pd6In2B", "space_group": "Fm-3m", "property": "Bader charges", "method": {"name": "r²SCAN, with Bader's analysis of the density", "program": "our DFT code", "known_error": "In our tests on over 100 crystals, our DFT code's and VASP's mean charges of an element differed by 0.01 e in the median, and by about 0.3 e at most, in perchlorates, where our DFT code's match a calculation with all the electrons."}, "notes": ["A Bader charge is not an oxidation state: in a salt it's usually smaller, and in an alloy it also counts how the atoms share the space.", "Our own script averages the atoms' charges, and gives any maximum of the density on a bond between two like atoms of a non-metal or metalloid to those atoms.", "Electrons between the atoms, as in an electride, count as an atom's unless the density has a maximum there."], "values": {"mean_charges_e": {"Pd": -0.32, "In": 0.8, "B": 0.33}, "mean_basin_volumes_Å3": {"Pd": 16.5, "In": 15.6, "B": 5.8}}, "structure": {"cell": {"a": 8.168}, "sites": [["Pd", "24e", 0.2544, 0, 0], ["In", "8c", 0.25, 0.25, 0.25], ["B", "4a", 0, 0, 0]], "relaxed_in": "r²SCAN", "starting_structure": "a calculated one from the Alexandria database"}, "ground_state": {"method": "r²SCAN", "program": "our DFT code", "energy_above_hull_meV_per_atom": 0, "magnetic_order": "none"}, "run_times": {"this_property": ["Our DFT code, r²SCAN single point with Bader charges (9 atoms, 9×9×9 k-mesh): 15 s on 4 vCPUs (AMD EPYC)."]}}